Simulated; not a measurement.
{"formula": "Sc6InSn", "space_group": "P4/mmm", "property": "orbital make-up of the electronic states", "method": {"name": "r²SCAN, with Löwdin's projections of the states", "program": "our DFT code", "known_error": "In our tests on 61 crystals, our DFT code and VASP agreed within 0.05 eV on a centre and 1 point on a share nine times in ten, but another choice of orbitals often changes a share by 10 to 60% of itself, and typically moves a centre by 0.1 eV, or by 0.3 for an early metal's d and 0.7 for a metal's p."}, "notes": ["Our DFT code projects the states on free atoms' orbitals, made orthogonal by Löwdin's method, and our own script averages over energy, so counts and shares are approximate.", "A shell's centre is the mean energy of the middle 80% of its filled states, over all its element's atoms, and its marks are the means around their 10% and 90% points. Its count includes its share of the bonds, so a formally empty shell has one too.", "Energies are from the Fermi level, and states are counted down to −17 eV. A shell may have gaps between its marks, so its centre is a mean and needn't be a level. Weight in a distant band can pull a mark far out, and the centre too.", "Densities of states are of both spins, and are converged to about 5%, except beside narrow peaks and in dips. Those at the Fermi level are averaged over about 0.1 eV, so beside a steep edge they take in its tail.", "The rest of the states lies in shells that aren't named, such as most elements' outer s, or in no orbital, as between the atoms. Most metals' empty p shells aren't projected on, so their neighbours' counts and shares take in part of that weight.", "The d shell of Sc is wide enough to take in part of the neighbours' states, so its weight in the filled states and at the Fermi level can be too high.", "These states are calculated without spin–orbit coupling, which would split In 5p and Sn 5p.", "The remaining notes are on the crystal's structure and ground state.", "r²SCAN can give a metal moments that are too large, or that the real one lacks, and can choose the wrong order."], "structure": {"cell": {"a": 4.521, "c": 9.035}, "sites": [["Sc", "1a", 0, 0, 0], ["Sc", "1b", 0, 0, 0.5], ["Sc", "4i", 0, 0.5, 0.2496], ["In", "1c", 0.5, 0.5, 0], ["Sn", "1d", 0.5, 0.5, 0.5]], "relaxed_in": "r²SCAN", "starting_structure": "a calculated one from the Alexandria database"}, "values": {"filled_shells": {"Sc 3d": {"electrons_per_atom": 1.9, "centre_eV": -1.16, "lower_mark_eV": -3.4, "upper_mark_eV": -0.2}, "In 5s": {"electrons_per_atom": 1.2, "centre_eV": -5.9, "lower_mark_eV": -6.7, "upper_mark_eV": -3.6}, "In 5p": {"electrons_per_atom": 2.9, "centre_eV": -1.9, "lower_mark_eV": -3.6, "upper_mark_eV": -0.7}, "Sn 5s": {"electrons_per_atom": 1.4, "centre_eV": -7.93, "lower_mark_eV": -8.5, "upper_mark_eV": -5.8}, "Sn 5p": {"electrons_per_atom": 3.5, "centre_eV": -2.63, "lower_mark_eV": -4.0, "upper_mark_eV": -1.3}}, "states_at_the_fermi_level_per_eV_per_atom": 0.7, "mean_states_per_eV_per_atom_in_ranges_from_the_fermi_level": {"−1.5 to 0 eV": 0.9, "−0.3 to 0 eV": 0.76, "0 to 0.3 eV": 0.68, "0 to 1.5 eV": 1.06}, "shares_at_the_fermi_level_percent": {"Sc 3d": 80, "In 5p": 7, "Sn 5p": 4, "the rest": 9}, "states_at_the_fermi_level_per_eV_per_atom_of_its_element": {"Sc 3d": 0.74, "In 5s": 0.01, "In 5p": 0.39, "Sn 5s": 0.006, "Sn 5p": 0.24}}, "ground_state": {"method": "r²SCAN", "program": "our DFT code", "energy_above_hull_meV_per_atom": 14, "magnetic_order": "ferromagnetic"}, "notes_on_the_results": {"notes": ["Within 1.5 eV of the Fermi level the density of states, per eV and atom and averaged over about 0.1 eV, is highest (1.81) at +0.90 eV. It stays above half of that from +0.43 to +1.13 eV. Within 1.5 eV of the Fermi level it is lowest (0.67) at +0.10 eV."]}, "run_times": {"this_property": ["Our DFT code, r²SCAN single point with density of states (8 atoms, 256 k-points, 1,800-point k-mesh for the density of states, spin-polarised): 30 s on 16 vCPUs (AMD EPYC)."]}}